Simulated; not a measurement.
{"formula": "Cs2SiAs2", "space_group": "Ibam", "property": "band gap", "method": {"name": "HSE06, without phonons or spin–orbit coupling, but for the values that name the coupling", "program": "dft", "known_error": "In our tests on 150 semiconductors to which it gave 1 to 4 eV, HSE06 missed the measured gap by 0.3 eV on average, and was up to about 1 eV too narrow in ionic ones."}, "notes": ["HSE06's band edges were sought on its k-mesh, at points where the ground state's bands lie at or near their edges, and where its own levels pointed to a narrower gap. So a place that symmetry doesn't fix is usually taken from those bands, and is only rough.", "Coordinates of k are in the reciprocal axes of the conventional cell."], "values": {"band_gap_eV": 1.78, "gap_type": "indirect", "valence_top_at": "zone-boundary point k = (0, 1, 0)", "conduction_bottom_at": "near k = (0.33, 0, 0.4)", "least_direct_gap_eV": 2.23, "least_direct_gap_at": "zone-boundary point k = (0, 1, 0)", "band_gap_with_spin_orbit_eV": 1.78}, "structure": {"cell": {"a": 7.541, "b": 14.45, "c": 6.416}, "sites": [["Cs", "8j", 0.163, 0.3531, 0], ["Si", "4a", 0, 0, 0.25], ["As", "8j", 0.1563, 0.0911, 0]], "relaxed_in": "r²SCAN+rVV10", "starting_structure": "a measured one from the Crystallography Open Database"}, "ground_state": {"method": "r²SCAN+rVV10", "program": "dft", "energy_above_hull_meV_per_atom": 0, "band_gap_eV": 1.39, "magnetic_order": "none"}, "notes_on_the_results": {"notes": ["Spin–orbit coupling doesn't change the gap in r²SCAN on this structure, and so is taken not to change HSE06's."]}, "run_times": {"this_property": ["HSE06 single point with band energies (10 atoms, 48 k-points, bands at 4 k-points): 4.8 min on 16 vCPUs (Intel Xeon).", "r²SCAN single point, 2 runs (10 atoms): 4 s (32 k-points) and 8 s (120 k-points) on 4 vCPUs (AMD EPYC).", "r²SCAN single point with band energies, 2 runs (10 atoms, 32 k-points): 9 s (bands at 38 k-points) and 14 s (bands at 61 k-points) on 4 vCPUs (AMD EPYC).", "r²SCAN+SOC single point with band energies (10 atoms, 32 k-points, with a search for the band edges): 4.0 min on 16 vCPUs (AMD EPYC).", "Together these used 2.4 vCPU-hours.", "Of these, the runs added for a study of the band edges with spin–orbit coupling used 67 vCPU-minutes."]}}